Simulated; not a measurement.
{"formula": "CsAgCu2I4", "space_group": "I222", "property": "spin–orbit splittings at the band edges", "method": {"name": "r²SCAN with spin–orbit coupling", "program": "dft", "known_error": "In our tests on 11 semiconductors with no atom heavier than tellurium, r²SCAN's split-off energies were typically 5% under the measured ones (in Carrier and Wei, arXiv:cond-mat/0403409), while its gaps are usually too narrow, and its spin splittings have had only one test against measurement (Sakano et al., arXiv:1205.3005)."}, "notes": ["The bands, and so the gap, were made self-consistent with spin–orbit coupling, with no atom moved.", "Coordinates of k are in the reciprocal axes of the conventional cell.", "The remaining notes are on the crystal's structure and ground state.", "r²SCAN binds monovalent Cu in halides too weakly against divalent Cu and the metal, by 0.3 to 0.5 eV for each Cu atom in our tests against measurement. So it makes the real CuCl, CuBr and CuI unstable, and halides with less Cu too stable.", "r²SCAN+rVV10 puts Cu's and Ag's filled d levels too high, so such a compound's gap is typically 1 to 2 eV too narrow, and can close."], "structure": {"cell": {"a": 7.305, "b": 8.994, "c": 9.102}, "sites": [["Cs", "2a", 0, 0, 0], ["Ag", "2c", 0, 0, 0.5], ["Cu", "4j", 0, 0.5, 0.1379], ["I", "8k", 0.2469, 0.1736, 0.3281]], "relaxed_in": "r²SCAN+rVV10", "starting_structure": "a calculated one from the Alexandria database"}, "values": {"r²SCAN_gap_without_the_coupling_eV": 2.66, "r²SCAN_gap_with_the_coupling_eV": 2.64, "valence_top_at": "near k = (0.04, 0.96, 0)", "conduction_bottom_at": "Γ", "valence_spin_splitting_meV": 12, "valence_spin_splitting_coefficient_α_eV_Å": 0.18, "conduction_spin_splitting_meV": 0, "conduction_spin_splitting_coefficient_α_eV_Å": "under 0.05"}, "ground_state": {"method": "r²SCAN+rVV10", "program": "dft", "energy_above_hull_meV_per_atom": 75, "magnetic_order": "none"}, "notes_on_the_results": {"notes": ["Without the coupling, neither edge is a threefold level that lies clear of the other bands, so no split-off energy is given.", "Spins at the valence edge: the band's two branches lie 12 meV apart. The edge lies 0.046 Å⁻¹ from the zone-boundary point k = (0, 0, 1), where time reversal makes them meet, and 1.9 meV higher than the band there. Near that point they part by 2αk, with a linear coefficient α of 0.18 eV Å along [0 1 0], 0.08 along [1 0 0], and next to nothing at right angles to both. The spins turn the opposite way to k as k goes round the point, in Dresselhaus's pattern. Their component along any one axis makes up at most 82% of their squared length, with each direction of k weighted by its splitting squared. Rashba's pattern makes up 0% of the spins' squared length, with the same weights.", "Spins at the conduction edge: the band's two branches lie within 1 meV of each other. Near Γ they have no splitting that is linear in k, or one with a coefficient under 0.05 eV Å. The fit gives about 0.047, which is too small to be resolved here."]}, "run_times": {"this_property": ["r²SCAN single point, 2 runs (8 atoms): 14 s (32 k-points) and 27 s (5×5×5 k-mesh) on 4 vCPUs (Intel Xeon).", "r²SCAN single point with band energies, 2 runs (8 atoms, 32 k-points): 16 s (bands at 8 k-points) and 40 s (bands at 53 k-points) on 4 vCPUs (Intel Xeon).", "r²SCAN+SOC single point with band energies (8 atoms, 32 k-points, with a search for the band edges over many further k-points): 50 s on 16 vCPUs (Intel Xeon).", "Together these used 20 vCPU-minutes."]}}